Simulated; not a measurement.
{"material": "amorphous Ge₂₅Si₈S₃₄Se₃₃", "nominal_atomic_percent": {"Ge": 25.0, "S": 34.0, "Se": 33.0, "Si": 8.0}, "how_its_cells_were_made": "A learned potential (a NEP) cooled 6 melts of about 100 atoms (starting temperature 1200 K) at 0.7 K/ps, under 0.3 GPa, and another, PET-MAD, annealed them. VASP, in r²SCAN+rVV10 without spin, then relaxed each glass's atoms and volume at 0 K. The melts were cooled under a load, which was chosen to bring six trial glasses near their measured densities. So fast a quench leaves more disorder than a real glass has, and the composition may really crystallise or unmix.", "cell": "Number 3 of 6. One cell's values scatter about the glass's.", "atoms_in_the_cell": {"Ge": 25, "S": 34, "Se": 33, "Si": 8}, "structure": {"method": "A learned potential's quench, last relaxed in r²SCAN+rVV10 by our DFT code.", "cubic_cell_side_angstrom": 14.437, "positions_angstrom": {"Ge": [[7.54, 12.61, 7.85], [5.05, 3.92, 6.17], [9.87, 10.05, 4.44], [11.06, 12.46, 6.94], [4.16, 6.03, 14.24], [13.37, 6.88, 12.5], [9.71, 7.33, 12.71], [4.72, 1.1, 1.8], [4.53, 4.56, 2.5], [9.19, 14.32, 10.8], [8.38, 7.84, 1.86], [0.11, 6.55, 4.02], [10.19, 3.44, 2.0], [0.25, 11.94, 6.08], [0.13, 9.35, 2.69], [12.36, 6.35, 6.84], [2.44, 7.04, 12.06], [1.74, 4.47, 6.55], [4.24, 11.39, 6.35], [6.36, 9.82, 4.04], [9.86, 0.96, 14.17], [13.67, 0.61, 1.76], [13.58, 3.47, 8.45], [12.74, 3.34, 14.24], [6.12, 13.58, 4.46]], "S": [[6.44, 0.98, 3.22], [9.23, 4.55, 3.67], [0.84, 14.04, 7.05], [8.55, 14.14, 12.94], [11.66, 4.79, 1.1], [13.31, 1.71, 9.83], [14.31, 2.99, 6.48], [5.41, 1.21, 14.11], [9.74, 1.89, 9.98], [4.78, 5.8, 7.41], [3.31, 2.69, 2.39], [11.84, 1.49, 13.29], [13.55, 13.3, 0.39], [0.85, 8.62, 4.65], [13.1, 7.41, 10.35], [12.57, 5.71, 4.74], [1.48, 10.9, 1.75], [4.33, 9.64, 4.97], [5.83, 11.15, 7.91], [2.28, 0.69, 12.58], [9.43, 11.43, 8.11], [8.75, 8.39, 10.99], [0.79, 4.51, 9.63], [0.75, 7.94, 13.23], [11.7, 9.13, 5.37], [8.0, 7.55, 14.13], [3.49, 14.11, 9.31], [12.86, 10.78, 2.82], [9.78, 5.36, 11.68], [10.9, 8.06, 6.94], [2.26, 7.52, 9.89], [5.9, 4.72, 4.23], [0.1, 13.89, 3.46], [1.54, 4.93, 4.18]], "Se": [[9.72, 9.8, 2.06], [8.58, 2.8, 0.44], [7.58, 14.28, 6.19], [11.36, 1.23, 2.81], [7.12, 13.53, 9.99], [3.33, 13.66, 1.48], [11.31, 13.32, 10.51], [2.25, 10.9, 7.63], [8.0, 9.21, 5.62], [11.21, 0.42, 7.03], [6.77, 11.89, 2.95], [9.94, 6.59, 3.2], [3.91, 13.49, 5.34], [0.23, 2.58, 1.02], [11.7, 8.06, 13.71], [10.07, 14.08, 1.72], [4.33, 8.07, 13.01], [3.25, 2.51, 6.11], [6.34, 5.35, 10.68], [11.54, 4.68, 8.32], [12.93, 11.34, 7.8], [13.96, 7.26, 1.82], [8.45, 6.35, 8.12], [6.1, 8.14, 2.4], [2.86, 4.8, 12.66], [13.44, 4.49, 12.33], [6.86, 3.08, 7.47], [0.06, 7.31, 7.32], [0.81, 12.46, 10.54], [3.02, 6.28, 1.86], [4.26, 12.41, 12.48], [10.37, 12.37, 4.66], [6.02, 4.82, 0.64]], "Si": [[11.48, 0.8, 9.27], [6.53, 5.12, 8.41], [3.84, 14.24, 13.76], [14.26, 12.21, 2.11], [1.81, 13.04, 8.57], [2.71, 13.53, 11.23], [8.36, 6.37, 10.38], [0.4, 6.58, 9.43]]}}, "density": {"method": "The volume that VASP's r²SCAN+rVV10 gave after the learned potential's quench.", "known_error": "It was about 4% under the measured density in 32 chalcogenide glasses and films.", "g_per_cm3": 3.17}, "thermal_conductivity": {"method": "Calculated by the harmonic theory of Allen and Feldman, in r²SCAN+rVV10 without spin, by our plane-wave PAW DFT code. That relaxed the cell's atoms again at its volume, to 0.003 eV/Å, and found its force constants by perturbation theory, at 300 eV and Γ. They were interpolated to 4×4×4 wavevectors, with the long-ranged forces of the Born charges. A mode's diffusivity sums its couplings to the others by the heat flux, and we gave that sum's delta function a Gaussian's standard deviation of 0.55 meV, which is four spacings of the lower half of the modes. The modes have Bose–Einstein statistics, and the structure is frozen at every temperature. Anharmonicity, the long free paths of sound waves, any electrons' heat and a film's interfaces are left out.", "known_error": "It usually reads low, and it failed its check on changes. For about 35 chalcogenide glasses and films at room temperature, it gave a median of about 0.75 of the measured value, and 0.6 to 1.15 for eight in ten. Most bulk selenides read about 0.7, as did Ge₂Sb₂Te₅, the best-measured film, while one laboratory's films and two Te-rich glasses mostly read high. It followed the changes among bulk Ge–Ga–Se glasses, but among like tellurides it did worse than assuming none. Other temperatures are unchecked, and many such glasses soften or crystallise below 600 K.", "at_300_k_w_per_m_k": 0.178, "along_x_y_and_z_at_300_k_w_per_m_k": [0.163, 0.15, 0.22], "by_temperature_w_per_m_k": {"100 K": 0.151, "150 K": 0.165, "200 K": 0.172, "250 K": 0.175, "300 K": 0.178, "400 K": 0.18, "500 K": 0.181, "600 K": 0.182}}, "dielectric_response": {"method": "Perturbation theory in r²SCAN+rVV10 by our DFT code, on one shifted k-point, with the ions' part from the harmonic modes at Γ. One soft mode can dominate that part in a cell.", "known_error": "These weren't checked against measurements, and defect levels in a quenched cell's gap can inflate them. In 99 chalcogenide cells the electronic constant was a median 6% above that of a method in VASP, and the static one 9%.", "electronic_dielectric_constant": 4.86, "static_dielectric_constant": 6.66, "mean_born_charges_e": {"Ge": 2.44, "S": -1.34, "Se": -1.03, "Si": 2.33}}, "run_times": ["r²SCAN+rVV10 relaxation, perturbation theory with a field and Allen–Feldman sums in our DFT code (100 atoms): 647 s on 16 vCPUs (AMD EPYC)."]}